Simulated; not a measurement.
{"formula": "SrMgGe2O6", "space_group": "C2/c", "property": "Bader charges", "method": {"name": "r²SCAN, with Bader's analysis of the density", "program": "our DFT code", "known_error": "In our tests on over 100 crystals, our DFT code's and VASP's mean charges of an element differed by 0.01 e in the median, and by about 0.3 e at most, in perchlorates, where our DFT code's match a calculation with all the electrons."}, "notes": ["Sites are numbered by element in the order of the structure's list, and are given only where an element's atoms differ by 0.05 e or more.", "A Bader charge is not an oxidation state: in a salt it's usually smaller, and in an alloy it also counts how the atoms share the space.", "Our own script averages the atoms' charges, and gives any maximum of the density on a bond between two like atoms of a non-metal or metalloid to those atoms.", "The remaining notes are on the crystal's structure and ground state.", "The gap in r²SCAN is typically 20 to 30% too narrow, by our tests."], "caution": "The crystal's structure or ground state is in some doubt; see the notes after the results.", "values": {"mean_charges_e": {"Sr": 1.64, "Mg": 1.75, "Ge": 2.5, "O": -1.4}, "charges_of_unlike_sites_e": {"O1": -1.43, "O2": -1.44, "O3": -1.33}, "mean_basin_volumes_Å3": {"Sr": 16.9, "Mg": 5.5, "Ge": 8.1, "O": 17.8}}, "structure": {"cell": {"a": 10.206, "b": 10.436, "c": 5.815, "beta": 110.45}, "sites": [["Sr", "4e", 0, 0.1122, 0.25], ["Mg", "4e", 0, 0.7722, 0.25], ["Ge", "8f", 0.1927, 0.4197, 0.1942], ["O", "8f", 0.1057, 0.28, 0.0791], ["O", "8f", 0.125, 0.0937, 0.6942], ["O", "8f", 0.1485, 0.4628, 0.4565]], "relaxed_in": "r²SCAN", "starting_structure": "a calculated one from the Alexandria database"}, "ground_state": {"method": "r²SCAN", "program": "our DFT code", "energy_above_hull_meV_per_atom": 112, "magnetic_order": "none"}, "notes_on_the_results": {"notes": ["The remaining notes are on the crystal's structure and ground state.", "The crystal lies 112 meV per atom above another structure of this formula, one built by analogy with a form of CaMgGe₂O₆, in space group C2/c too but with its atoms arranged differently."]}, "run_times": {"this_property": ["Our DFT code, r²SCAN single point with Bader charges (20 atoms, 144 k-points): 9 s on 16 vCPUs (AMD EPYC)."]}}